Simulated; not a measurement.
{"formula": "AgScCr2O8·2H2O", "space_group": "P-1", "property": "Bader charges", "method": {"name": "r²SCAN, with Bader's analysis of the density", "program": "our DFT code", "known_error": "In our tests on over 100 crystals, our DFT code's and VASP's mean charges of an element differed by 0.01 e in the median, and by about 0.3 e at most, in perchlorates, where our DFT code's match a calculation with all the electrons."}, "notes": ["Sites are numbered by element in the order of the structure's list, and are given only where an element's atoms differ by 0.05 e or more.", "A Bader charge is not an oxidation state: in a salt it's usually smaller, and in an alloy it also counts how the atoms share the space.", "Our own script averages the atoms' charges, and gives any maximum of the density on a bond between two like atoms of a non-metal or metalloid to those atoms.", "The remaining notes are on the crystal's structure and ground state.", "The gap in r²SCAN is typically 20 to 30% too narrow, by our tests."], "structure": {"cell": {"a": 5.585, "b": 6.04, "c": 7.32, "alpha": 110.95, "beta": 90.16, "gamma": 117.43}, "sites": [["Ag", "1a", 0, 0, 0], ["Sc", "1b", 0, 0, 0.5], ["Cr", "2i", 0.3647, 0.7627, 0.1825], ["O", "2i", 0.1744, 0.9201, 0.2474], ["O", "2i", 0.2196, 0.4201, 0.5613], ["O", "2i", 0.2153, 0.4786, 0.2118], ["O", "2i", 0.319, 0.0367, 0.6759], ["O", "2i", 0.3883, 0.7025, 0.9539], ["H", "2i", 0.2415, 0.493, 0.459], ["H", "2i", 0.2938, 0.5633, 0.697]], "relaxed_in": "r²SCAN", "starting_structure": "a measured one from the Crystallography Open Database"}, "values": {"mean_charges_e": {"Ag": 0.84, "Sc": 2.19, "Cr": 2.2, "O": -1.01, "H": 0.66}, "charges_of_unlike_sites_e": {"O1": -1.04, "O2": -1.28, "O3": -0.86, "O4": -1.02, "O5": -0.83}, "mean_basin_volumes_Å3": {"Ag": 18.5, "Sc": 8.4, "Cr": 7.1, "O": 15.3, "H": 1.6}}, "ground_state": {"method": "r²SCAN", "program": "our DFT code", "energy_above_hull_meV_per_atom": 0, "magnetic_order": "none"}, "run_times": {"this_property": ["Our DFT code, r²SCAN single point with Bader charges (18 atoms, 210 k-points): 14 s on 16 vCPUs (AMD EPYC)."]}}